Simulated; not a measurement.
{"formula": "ZnWO4", "space_group": "P2/c", "property": "relaxed structure and ground state", "method": {"name": "optB88-vdW", "program": "VASP 6.6.1", "in_general": "The crystal is relaxed with density functional theory in VASP, a plane-wave PAW code, using optB88-vdW, a nonlocal van der Waals functional, with spin. DFT starts from a learned potential's guess (PET-MAD or PET-OMat) where that lies near the starting structure, and from the starting structure too where the guess goes far. A few collinear magnetic orders are tried wherever a moment survives, and the relaxation keeps the starting symmetry unless such an order lowers it. All this is at 0 K, for perfectly ordered crystals, without zero-point energy, spin–orbit coupling or a Hubbard U. VASP gives the energies, forces and stresses, and our own optimiser moves the atoms and the cell, with the stress corrected for the finite cutoff."}, "values": {"volume_Å3_per_atom": 11.2, "density_g_per_cm3": 7.74, "formation_energy_eV_per_atom": -2.176, "band_gap_eV": 2.85, "least_direct_gap_eV": 2.87, "magnetic_order": "none"}, "structure": {"cell": {"a": 4.698, "b": 5.774, "c": 4.957, "beta": 90.62}, "sites": [["Zn", "2e", 0, 0.1796, 0.25], ["W", "2f", 0.5, 0.6816, 0.25], ["O", "4g", 0.2442, 0.1237, 0.597], ["O", "4g", 0.2827, 0.3946, 0.0637]], "relaxed_in": "optB88-vdW", "starting_structure": "a measured one from the Crystallography Open Database", "before_relaxation": {"space_group": "P2/c", "cell": {"a": 4.699, "b": 5.729, "c": 4.937, "beta": 90.61}, "sites": [["Zn", "2e", 0, 0.184, 0.25], ["W", "2f", 0.5, 0.6826, 0.25], ["O", "4g", 0.2435, 0.1223, 0.6004], ["O", "4g", 0.2831, 0.3949, 0.0637]]}}, "measured": ["Measured at 293 K: a = 4.699 Å, b = 5.729 Å, c = 4.937 Å and β = 90.61° (Acta Chemica Scandinavica, 1999; COD 1520641). The relaxed volume is 1.2% larger. In the measured cell, the relaxed fractional coordinates put every atom within 0.03 Å of its measured place."], "notes_on_the_results": {"notes": ["Relaxed ZnWO₄: space group P2/c, 12 atoms in the primitive cell, 11.20 Å³ per atom, 7.74 g/cm³", "Neighbours: Zn has 6 O (2 at 2.05, 2 at 2.08 and 2 at 2.23 Å) [ZnO₆ octahedron, angles 77 to 105°]. W has 6 O (2 at 1.81, 2 at 1.92 and 2 at 2.15 Å) [WO₆ octahedron, uneven bonds, angles 74 to 103°]. O1 has 1 W at 1.81 Å and 2 Zn at 2.08 and 2.23 Å. O2 has 2 W at 1.92 and 2.15 Å and 1 Zn at 2.05 Å. The shortest Zn–Zn distance is 3.23 Å, W–W 3.25 Å and Zn–W 3.49 Å.", "Formation energy: −2.176 eV per atom, from hcp Zn (space group P6_3/mmc), bcc W (space group Im-3m) and O₂ molecules.", "Magnetism: no moments survive from a start with parallel spins.", "Band gap (optB88-vdW): 2.85 eV, indirect, from a point near k = (0, 0.18, 0.28) to the zone-boundary point k = (0, 0.5, 0). The least direct gap is 2.87 eV, at the zone-boundary point k = (0, 0.5, 0). Here k is in the reciprocal axes of the conventional cell."]}, "run_times": {"this_calculation": ["VASP, optB88-vdW single point, 2 runs (12 atoms): 1.8 min (36 k-points, spin-polarised, light settings) and 2.1 min (144 k-points) on 16 vCPUs (AMD EPYC).", "The learned potential PET-OMat, finite-difference Hessian to precondition DFT's relaxation (12 atoms): 10 s on 4 vCPUs (AMD EPYC).", "VASP, optB88-vdW relaxation (12 atoms, 36 k-points, 3 steps): 2.0 min on 16 vCPUs (AMD EPYC).", "VASP, optB88-vdW single point with band energies (12 atoms, 72 k-points, bands at 214 k-points): 2.3 min on 16 vCPUs (AMD EPYC).", "Together these used 2.2 vCPU-hours."]}}